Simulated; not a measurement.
{"material": "amorphous Si₅₁H₄₉ at 1.983 g/cm³", "nominal_atomic_percent": {"H": 49.0, "Si": 51.0}, "how_its_cells_were_made": "Learned potentials (NEPs) cooled 6 melts of about 151 atoms (starting temperature 1900 to 2100 K) at 4.2 to 4.6 K/ps, at the stated density. Of several coolings of each, the amorphous one of lowest energy was annealed by the learned potential PET-MAD. The amorphous ones were 6 from NEP89. VASP, in r²SCAN+rVV10 without spin, then relaxed each glass's atoms at 0 K. Springs hindered gas molecules from forming while it was hot. The density is an input. So fast a quench leaves far more dangling bonds than a real film has, and the composition may really crystallise or unmix.", "cell": "Number 4 of 6. One cell's values scatter about the glass's.", "atoms_in_the_cell": {"H": 74, "Si": 77}, "structure": {"method": "A learned potential's quench, last relaxed in r²SCAN+rVV10 by our DFT code.", "cubic_cell_side_angstrom": 12.327, "positions_angstrom": {"H": [[10.15, 2.53, 6.78], [9.7, 0.7, 7.46], [4.95, 1.58, 3.31], [5.83, 1.18, 9.26], [5.15, 10.28, 2.44], [12.23, 0.06, 12.25], [4.19, 8.37, 10.86], [2.87, 10.72, 1.08], [3.04, 5.17, 4.37], [10.0, 3.57, 4.63], [1.24, 11.59, 11.61], [3.11, 7.29, 5.23], [10.27, 6.22, 4.14], [4.97, 4.1, 0.03], [7.79, 2.62, 0.29], [0.58, 2.09, 0.22], [4.16, 7.86, 1.55], [6.58, 1.31, 11.76], [4.66, 10.26, 7.56], [5.35, 7.31, 4.89], [1.36, 10.65, 5.86], [3.06, 6.82, 9.37], [4.37, 10.65, 5.66], [6.03, 12.3, 3.4], [8.2, 8.3, 9.01], [7.24, 6.59, 3.71], [2.5, 7.82, 0.02], [12.07, 0.19, 6.24], [6.06, 8.24, 2.99], [11.95, 3.36, 8.02], [10.86, 4.81, 6.37], [6.66, 11.88, 10.62], [0.85, 0.91, 10.43], [11.24, 4.56, 1.32], [12.09, 11.01, 10.33], [10.26, 1.91, 9.19], [8.86, 3.8, 9.04], [10.11, 8.42, 7.71], [3.42, 9.2, 9.0], [8.67, 9.65, 7.33], [5.16, 5.3, 10.22], [10.87, 5.57, 8.49], [12.23, 1.46, 8.22], [4.54, 7.16, 8.51], [1.58, 10.44, 9.42], [4.08, 0.28, 2.6], [11.19, 7.2, 6.09], [11.08, 1.49, 1.2], [10.58, 10.87, 6.27], [3.75, 6.13, 11.96], [2.12, 7.53, 3.06], [8.23, 6.2, 10.33], [5.79, 11.67, 0.61], [7.07, 3.7, 10.61], [11.09, 2.83, 3.14], [0.71, 6.37, 4.64], [9.13, 1.0, 0.03], [11.66, 4.84, 3.53], [4.83, 6.13, 3.07], [9.57, 2.77, 11.34], [4.01, 4.72, 8.59], [8.17, 7.88, 1.7], [4.36, 9.72, 0.57], [12.22, 12.25, 3.65], [2.81, 6.3, 1.72], [7.37, 9.61, 0.62], [2.91, 10.07, 11.32], [9.38, 6.06, 2.04], [6.71, 1.2, 1.81], [3.91, 8.82, 6.18], [4.1, 8.72, 3.89], [0.55, 1.42, 2.27], [4.99, 2.99, 10.3], [2.76, 0.46, 0.51]], "Si": [[11.29, 8.64, 8.58], [4.79, 3.04, 3.42], [8.52, 5.32, 6.32], [6.79, 9.86, 5.1], [5.88, 10.02, 8.39], [8.48, 9.13, 10.2], [5.29, 8.34, 5.93], [6.98, 8.65, 11.87], [1.23, 9.21, 5.49], [4.67, 3.06, 5.72], [2.57, 4.32, 8.44], [9.2, 3.14, 5.81], [11.37, 10.95, 9.04], [0.02, 11.13, 2.67], [3.05, 0.04, 3.63], [3.7, 2.43, 10.75], [6.71, 6.54, 0.48], [8.4, 10.95, 1.94], [2.62, 0.43, 7.47], [0.25, 0.14, 7.64], [7.64, 10.7, 7.08], [1.86, 5.2, 1.93], [1.42, 7.97, 11.33], [11.83, 9.28, 3.91], [7.05, 3.41, 3.27], [9.19, 11.32, 9.95], [11.39, 7.94, 1.95], [9.18, 8.74, 2.35], [7.06, 5.35, 4.52], [11.95, 9.1, 12.33], [2.66, 2.67, 6.77], [5.03, 5.43, 11.69], [5.92, 1.2, 6.1], [5.85, 7.7, 8.09], [3.71, 1.61, 0.55], [3.21, 5.88, 5.67], [4.04, 12.09, 5.74], [5.37, 11.28, 10.21], [5.38, 5.18, 6.15], [0.4, 2.17, 11.07], [1.57, 1.77, 3.28], [1.38, 5.71, 7.11], [0.89, 7.96, 7.48], [10.14, 10.6, 4.88], [2.94, 3.18, 2.06], [1.87, 3.85, 10.55], [0.76, 5.05, 3.95], [2.4, 8.15, 9.24], [6.87, 5.65, 7.89], [7.75, 1.63, 4.71], [2.63, 8.76, 3.7], [11.06, 5.03, 9.87], [9.26, 0.13, 3.59], [9.91, 6.91, 5.41], [4.9, 9.48, 11.55], [12.11, 5.73, 1.04], [9.24, 11.85, 12.27], [0.56, 5.75, 11.16], [5.34, 7.22, 2.2], [5.88, 0.83, 0.65], [1.02, 3.06, 5.13], [9.51, 6.14, 11.11], [11.43, 11.32, 0.56], [8.47, 0.23, 8.16], [8.73, 5.45, 0.86], [7.38, 3.78, 9.16], [6.35, 10.89, 3.06], [2.18, 11.14, 10.58], [8.76, 8.78, 4.63], [10.5, 8.2, 10.77], [12.09, 4.08, 6.73], [10.24, 1.93, 2.33], [2.22, 10.6, 2.4], [3.57, 0.37, 9.63], [10.65, 2.79, 10.32], [8.47, 3.24, 1.44], [6.73, 1.72, 8.22]]}}, "density": {"method": "It's an input.", "g_per_cm3": 1.98}, "pressure": {"method": "The static pressure at that density, in r²SCAN+rVV10 by our DFT code.", "known_error": "It was within 1.5 GPa of VASP's in 19 films. It depends on the quench, and isn't a prediction of a deposited film's stress.", "gpa": 5.9}, "thermal_conductivity": {"method": "Calculated by the harmonic theory of Allen and Feldman, in r²SCAN+rVV10 without spin, by our plane-wave PAW DFT code. That relaxed the cell's atoms again at its volume, to 0.003 eV/Å, and found its force constants by perturbation theory, at 500 eV and the k-point (¼, ¼, ¼). They were interpolated to 4×4×4 wavevectors, with the long-ranged forces of the Born charges. A mode's diffusivity sums its couplings to the others by the heat flux, and we gave that sum's delta function a Gaussian's standard deviation of 1.1 meV, which is four spacings of the lower half of the modes. The modes have Bose–Einstein statistics, and the structure is frozen at every temperature. Anharmonicity, the long free paths of sound waves, any electrons' heat and a film's interfaces are left out.", "known_error": "It failed its check, and can read far too low. For 17 films of silicon nitride, silicon and carbon at room temperature, it gave a median 0.7 of the measured value, and 0.4 to 1.0 for eight in ten. It told them apart no better than one constant does. Hydrogenated silicon came out at a third of the measured value, and a bulk diamond-like carbon at under a tenth. Three carbon films read 0.8 to 1.5 at room temperature, and 0.4 to 0.9 at 100 K.", "cautions": ["Some of these results are doubtful; see the notes after them."], "at_300_k_w_per_m_k": 0.538, "along_x_y_and_z_at_300_k_w_per_m_k": [0.527, 0.57, 0.519], "by_temperature_w_per_m_k": {"100 K": 0.329, "150 K": 0.41, "200 K": 0.467, "250 K": 0.508, "300 K": 0.538, "400 K": 0.577, "500 K": 0.598, "600 K": 0.612}, "notes_on_the_results": {"cautions": ["In this cell, halving or doubling the Gaussian changes the value at 100 K by 10%."]}}, "dielectric_response": {"method": "Perturbation theory in r²SCAN+rVV10 by our DFT code, on a shifted 2×2×2 mesh, with the ions' part from the harmonic modes at Γ. One soft mode can dominate that part in a cell.", "known_error": "These weren't checked against measurements, and defect levels in a quenched cell's gap can inflate them. In 16 cells the electronic constant was a median 7% above that of a method in VASP, and the static one 11%.", "electronic_dielectric_constant": 8.81, "static_dielectric_constant": 10.6, "mean_born_charges_e": {"H": -0.57, "Si": 0.54}}, "run_times": ["r²SCAN+rVV10 relaxation, perturbation theory with a field and Allen–Feldman sums in our DFT code (151 atoms): 2,286 s on 16 vCPUs (AMD EPYC)."]}